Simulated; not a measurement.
{"formula": "BaMgAsF", "space_group": "P4/nmm", "property": "point defect", "of": {"defect": "Ba vacancy"}, "method": {"name": "HSE06 supercell at one k-point, with the atoms held where r²SCAN left them after a search in PBEsol, and corrected for its size", "program": "VASP 6.6.1, with our DFT code for the band gap and the permittivities, and pydefect 0.10.1 for the correction"}, "notes": ["Charges from +2 to −2 were calculated, in a supercell of 48 atoms whose images lie 9.8 Å apart. There, at one mean-value k-point, away from Γ, VASP relaxed 22 defect structures with PBEsol, and then, with r²SCAN, the best at each charge that the defect held. A relaxation stops, often at its first step in the second functional, once it is predicted to gain under 4 meV more in the first or 8 meV in the second, and that gain is counted. One that runs out of steps may have up to 50 meV left. The size correction (after Kumagai and Oba) uses a static permittivity of 13.1 to 13.7 by axis.", "At a charge of 0 or above, the vacancy's holes can bond the anions around it in many ways. So further starting structures brought those anions together, or moved one towards the empty site. The most promising new structures, if any, were also relaxed in r²SCAN, and count where it finds them clearly lower. A still lower one isn't ruled out.", "The remaining notes are on the crystal's structure and ground state.", "The gap in r²SCAN is typically 20 to 30% too narrow, by our tests."], "caution": "Some of these results are doubtful; see the notes after them.", "values": {"host_band_gap_eV": 2.2, "stable_charges": null, "transition_levels": [{"charges": "0/-1", "above_valence_band_eV": null, "below_conduction_band_eV": null}, {"charges": "-1/-2", "above_valence_band_eV": null, "below_conduction_band_eV": null}]}, "structure": {"origin_choice": 2, "cell": {"a": 4.397, "c": 9.608}, "sites": [["Ba", "2c", 0.25, 0.25, 0.346], ["Mg", "2a", 0.75, 0.25, 0], ["As", "2c", 0.25, 0.25, 0.8401], ["F", "2b", 0.75, 0.25, 0.5]], "relaxed_in": "r²SCAN", "starting_structure": "a calculated one, made by putting other elements into a structure from the Materials Project or the Crystallography Open Database and relaxing it with the learned potential PET-OMat"}, "ground_state": {"method": "r²SCAN", "program": "our DFT code", "energy_above_hull_meV_per_atom": 0, "magnetic_order": "none"}, "notes_on_the_results": {"notes": ["VASP then ran HSE06 on two of the defect's structures and on the perfect cell, with the atoms held. Those are the states that were stable in r²SCAN or might become so, and the hybrid hasn't tested any other charge. The valence-band top is the perfect cell's highest level, moved by r²SCAN's step from its k-point to the true top, and the gap of 2.2 eV is HSE06's by our DFT code.", "As the Fermi level rises through the gap, the defect's charge seems to go from 0 to −1, then −2. (0/−1) isn't settled: at a charge of 0, a further hole may well be held like the one before it, but this method can't show by how much. (−1/−2) isn't settled: at a charge of −1, no state was found that holds its hole, but with a calculated band mass of 1.1 free-electron masses that would be bound too tightly for a hydrogen-like model. It isn't known whether the defect can turn positive.", "Counting from the valence-band top, the study from r²SCAN's energies, in the same gap, has (0/−1) not settled; (−1/−2) not settled. Not all of that study's levels are settled.", "At a charge of −2, its 4 nearest F (at first 2.65 Å away) move about 0.35 Å outwards.", "In HSE06 some of the charge is in a band at a charge of −1, so that state is left out.", "These further numbers aren't settled. A state at a charge of −1 isn't counted, since some of the charge is in a band. If it is counted, then by HSE06's own states, at −1 and −2, (−1/−2) lies 0.36 eV above the valence-band top. The energy of so spread a hole depends on the cell. At its one k-point, the perfect crystal's highest filled level lies 0.11 eV below the valence-band top, and the hole gains up to 0.12 eV by exchange with itself.", "The study in r²SCAN has these doubts, which the hybrid hasn't tested. With the Fermi level at the valence-band top, Mg on Ba's site and a distant vacancy of Mg together cost 1.4 eV less, so there this vacancy may turn into such a pair."], "on_the_method": {"known_error": "This sort of defect wasn't checked systematically, but donors' levels deeper than 0.1 eV were 0.3 eV from measured ones on average, and anion vacancies' 0.5 eV."}}, "run_times": {"this_property": ["Our DFT code, r²SCAN single point (8 atoms, 64 k-points): 8 s on 4 vCPUs (AMD EPYC).", "Our DFT code, HSE06 single point (8 atoms, 64 k-points): 23 s on 16 vCPUs (AMD EPYC).", "Our DFT code, r²SCAN single point with band energies (8 atoms, 147 k-points, bands at 4 k-points): 8 s on 4 vCPUs (AMD EPYC).", "Our DFT code, r²SCAN DFPT Γ-point phonons, permittivity and Born charges with their ground state (8 atoms, 72 k-points, further k-points of its own for the field's response): 32 s on 16 vCPUs (AMD EPYC).", "pydefect, finite-size charge corrections, 18 runs: 2 to 4 s each on 4 vCPUs (AMD EPYC), summing to 54 s.", "Its runs, timed or not, include those on the perfect crystal, and the semilocal search for the defect's structures."]}}